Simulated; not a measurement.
{"formula": "Li2MgSi", "space_group": "P-43m", "property": "relaxed structure and formation energy", "method": {"name": "r²SCAN", "program": "dft", "known_error": "On alloys and other crystals with few anions or none in our tests, it missed measured formation enthalpies by 0.05 eV per atom and volumes by 1.5% on average. Its competing phases and elements may have used one too. Put on one zero, their energies agreed within 0.13 meV per atom in nine of ten, but about one magnetic run in fifty ended in another state."}, "notes": ["A learned potential took the relaxation's first steps, and DFT finished it. No distortion of lower symmetry was looked for, except any that an order of spins or orbitals brings, so the crystal may be unstable against one.", "The hull is built from a list of measured and predicted phases of these elements, in the same method. Most of those were relaxed by a learned potential and then loosely by DFT, which in a few left the potential's cell as it was.", "A label such as Li1 counts that element's sites, in the structure's order.", "The formation energy is relative to bcc Li, hcp Mg and diamond Si.", "A real form can lie above another if it is made at high pressure or temperature. DFT can also misrank two forms, as r²SCAN puts rutile above anatase, and hcp Co above bcc."], "caution": "Some of these results are doubtful; see the notes after them.", "structure": {"cell": {"a": 6.348}, "sites": [["Li", "1a", 0, 0, 0], ["Li", "3d", 0.5, 0, 0], ["Li", "4e", 0.227, 0.227, 0.227], ["Mg", "1b", 0.5, 0.5, 0.5], ["Mg", "3c", 0, 0.5, 0.5], ["Si", "4e", 0.7526, 0.7526, 0.7526]], "relaxed_in": "r²SCAN", "before_relaxation": {"source": "a calculated one from the Materials Project", "space_group": "P-43m", "cell": {"a": 6.336}, "sites": [["Li", "1a", 0, 0, 0], ["Li", "3d", 0.5, 0, 0], ["Li", "4e", 0.2263, 0.2263, 0.2263], ["Mg", "1b", 0.5, 0.5, 0.5], ["Mg", "3c", 0, 0.5, 0.5], ["Si", "4e", 0.7532, 0.7532, 0.7532]]}}, "values": {"formation_energy_eV_per_atom": -0.273, "energy_above_hull_meV_per_atom": 7, "cohesive_energy_eV_per_atom": 2.66, "band_gap_eV": 0.36, "gap_is_direct": false, "least_direct_gap_eV": 0.46, "density_g_per_cm3": 1.72, "volume_Å3_per_atom": 15.99, "magnetic_order": "none", "dimensions_of_bonding": 3, "is_polar": false, "nearest_neighbours_Å": {"Li–Li": 2.5, "Li–Si": 2.72, "Mg–Si": 2.76}, "neighbours": {"Li1": "4 Li at 2.50 Å and 4 Si at 2.72 Å", "Li2": "4 Li at 2.68 Å, 4 Si at 2.74 Å and 4 Mg at 3.17 Å", "Li3": "4 Li (1 at 2.50 and 3 at 2.68 Å), 4 Mg (3 at 2.84 and 1 at 3.00 Å) and 3 Si at 3.02 Å [3 more Si at 3.34 Å]", "Mg1": "4 Si at 2.78 Å, 4 Li at 3.00 Å and 6 Mg at 3.17 Å", "Mg2": "4 Si at 2.76 Å, 8 Li (4 at 2.84 and 4 at 3.17 Å) and 2 Mg at 3.17 Å", "Si": "7 Li (1 at 2.72, 3 at 2.74 and 3 at 3.02 Å) and 4 Mg (3 at 2.76 and 1 at 2.78 Å) [3 more Li at 3.34 Å]"}, "lowest_mixture_of_other_formulas": [{"formula": "Li2Mg3Si2", "space_group": "R3m", "share_of_atoms": 0.525, "formation_energy_eV_per_atom": -0.236, "structure_is_from": "the Materials Project"}, {"formula": "Li14MgSi4", "space_group": "I-42d", "share_of_atoms": 0.475, "formation_energy_eV_per_atom": -0.272, "structure_is_from": "the Materials Project"}], "energy_above_that_mixture_meV_per_atom": -19}, "notes_on_the_results": {"notes": ["With a gap as narrow as this crystal's, r²SCAN can put the wrong valley lowest, as it does in Ge.", "The crystal lies 7 meV per atom above another structure of this formula, one from our own calculations in space group P6_3mc. That structure has a formation energy of −0.280 eV per atom and 17.2 Å³ per atom, and is listed with 8 atoms in its primitive cell. On its own mesh of k-points, that structure's gap is zero in r²SCAN.", "The relaxed crystal is itself among the listed phases, one from the Materials Project, and the Materials Project or the COD lists a sample in its space group.", "No moments survive from a start with parallel spins.", "The band gap is indirect, from a point near k = (0.2, 0.2, 0) to Γ. At their nearest, the two edges' k-points lie 0.28 Å⁻¹ apart. The least direct gap lies at a point near k = (0.03, 0.03, 0). Here k is in the reciprocal axes of the conventional cell.", "In r²SCAN, a gap as narrow as this crystal's is often half the real one, or less."]}, "run_times": {"relaxation_and_ground_state": ["r²SCAN single point, 4 runs (16 atoms): from 5 s (54 k-points, light settings) to 12 s (256 k-points) on 4 vCPUs (AMD EPYC), summing to 32 s.", "r²SCAN relaxation (16 atoms, 5×5×5 k-mesh, 5 steps): 8 s on 4 vCPUs (AMD EPYC).", "r²SCAN single point with band energies, 3 runs (16 atoms, 5×5×5 k-mesh): from 7 s (bands at 11 k-points) to 11 s (bands at 37 k-points) on 4 vCPUs (AMD EPYC), summing to 27 s.", "Together these used 4.5 vCPU-minutes."]}}